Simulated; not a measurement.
{"formula": "Ca2Ir3O8", "space_group": "C2/m", "property": "relaxed structure and formation energy", "method": {"name": "r²SCAN", "program": "Our DFT code, and our DFT code for spin–orbit coupling, in r²SCAN's locally collinear form", "known_error": "On oxides and halides in our tests, it missed measured formation enthalpies by 0.07 eV per atom and volumes by 1% on average. Its competing phases and elements may have used any of our builds. Put on one zero, their energies agreed within 0.13 meV per atom in nine of ten, but about one magnetic run in fifty ended in another state."}, "notes": ["A learned potential took the relaxation's first steps, and DFT finished it. No distortion of lower symmetry was looked for, except any that an order of spins or orbitals brings, so the crystal may be unstable against one.", "The values with spin–orbit coupling rest on a further run, with no atom moved and the spins started along c. All the others leave it out. In our tests on six compounds, our DFT code and VASP differed by 0.01 eV per atom on average in the coupling's effect on the formation energy.", "The hull is built from a list of measured and predicted phases of these elements, in the same method. Most of those were relaxed by a learned potential and then loosely by DFT, which in a few left the potential's cell as it was.", "In our tests the cohesive energies of 22 transition metals missed by 0.4 eV per atom on average, and a compound carries its elements' errors in proportion.", "A label such as Ir1 counts that element's sites, in the structure's order.", "The formation energy is relative to fcc Ca, fcc Ir and O₂ molecules.", "Our list of phases has no other structure of this formula, so none was compared.", "Its gap is called direct or indirect in the zone of the magnetic cell, which is twice as large as the crystal's primitive cell and folds its bands.", "The magnetic orders were compared without spin–orbit coupling, which is strong on Ir, and can change which is lowest.", "r²SCAN can choose the wrong magnetic order, or give one to a crystal that really has none."], "caution": "Some of these results are doubtful; see the notes after them.", "structure": {"cell": {"a": 10.878, "b": 6.293, "c": 5.288, "beta": 111.01}, "sites": [["Ca", "4i", 0.2787, 0, 0.8392], ["Ir", "2a", 0, 0, 0], ["Ir", "4h", 0, 0.2556, 0.5], ["O", "4i", 0.0979, 0, 0.4154], ["O", "4i", 0.4003, 0, 0.5577], ["O", "8j", 0.1051, 0.2216, 0.8951]], "relaxed_in": "r²SCAN", "before_relaxation": {"source": "a calculated one from the Alexandria database", "space_group": "C2/m", "cell": {"a": 10.916, "b": 6.372, "c": 5.372, "beta": 111.22}, "sites": [["Ca", "4i", 0.2804, 0, 0.8394], ["Ir", "2a", 0, 0, 0], ["Ir", "4h", 0, 0.2551, 0.5], ["O", "4i", 0.0971, 0, 0.4141], ["O", "4i", 0.3995, 0, 0.5568], ["O", "8j", 0.1048, 0.2204, 0.8922]]}}, "values": {"formation_energy_eV_per_atom": -1.626, "energy_above_hull_meV_per_atom": 55, "cohesive_energy_eV_per_atom": 5.34, "band_gap_eV": 0.32, "gap_is_direct": false, "least_direct_gap_eV": 0.38, "density_g_per_cm3": 7.71, "volume_Å3_per_atom": 13.0, "magnetic_order": "antiferromagnetic", "kind_of_order_is_decided_in_this_method": true, "net_moment_μB_per_formula_unit": 0.0, "formation_energy_with_spin_orbit_eV_per_atom": -1.656, "band_gap_with_spin_orbit_eV": 0.39, "dimensions_of_bonding": 3, "is_polar": false, "nearest_neighbours_Å": {"Ir–O": 1.97, "Ca–O": 2.32}, "neighbours": {"Ca": "6 O (3 at 2.32, 1 at 2.39 and 2 at 2.45 Å) [CaO₆ trigonal prism]", "Ir1": "6 O (4 at 2.00 and 2 at 2.07 Å) [IrO₆ octahedron, angles 80 to 100°]", "Ir2": "6 O (2 at 1.97, 2 at 2.00 and 2 at 2.06 Å) [IrO₆ octahedron, angles 77 to 103°]", "O1": "3 Ir (2 at 2.06 and 1 at 2.07 Å) and 1 Ca at 2.39 Å", "O2": "2 Ir at 1.97 Å (103° apart) and 1 Ca at 2.32 Å", "O3": "2 Ir at 2.00 Å (101° apart) and 2 Ca at 2.32 and 2.45 Å"}, "shortest_distances_of_other_pairs_Å": {"Ir–Ir": 3.08, "Ca–Ir": 3.33, "Ca–Ca": 3.73}, "lowest_mixture_of_other_formulas": [{"formula": "CaIrO3", "space_group": "Cmcm", "share_of_atoms": 0.769, "formation_energy_eV_per_atom": -1.9, "structure_is_from": "the Materials Project"}, {"formula": "IrO2", "space_group": "P4_2/mnm", "share_of_atoms": 0.231, "formation_energy_eV_per_atom": -0.949, "structure_is_from": "the Materials Project"}], "energy_above_that_mixture_meV_per_atom": 55}, "notes_on_the_results": {"notes": ["Through its 6 O, Ca shares edges with 2 Ca and 3 Ir, and corners with 7 Ir. Through its 6 O, Ir1 shares edges with 2 Ca and 4 Ir, and corners with 6 Ca. Through its 6 O, Ir2 shares edges with 2 Ca and 4 Ir, and corners with 4 Ca.", "The relaxed crystal is itself among the listed phases, one built by analogy with a form of Ca₂Co₃O₈.", "In its magnetic order, a distortion strains the crystal by up to 0.6% and shifts atoms by up to 0.02 Å, which is averaged out in the structure that is given. Before that averaging, Ir2 has 6 O at 1.95 to 2.07 Å.", "Spin–orbit coupling changes the gap by at most a third, and on average narrows the direct gaps by under a third of the least one, so the bands are taken not to be inverted by it.", "Without a U, the gap in r²SCAN of a compound with moments on an open d shell can be several times too narrow.", "The two runs' gaps are 0.39 eV with the coupling and 0.33 eV without it. The gap with the coupling is given as it stands, so its difference from the ground state's own gap includes the change of PAW data. With the coupling, single spins ended up to 77° from their starting order and axis, so its changes include that.", "With spin–orbit coupling, Ir's spin density can point many ways within each atom, and r²SCAN has no unique form for that. The run with it takes the locally collinear form, which follows the spin's direction at each point. The gap and Ir's spin can depend strongly on that choice, and on the code. The projected form, which is our DFT code's default and takes only the spin along one axis, tends to give narrower gaps, and the multicollinear form wider ones. None is known to be the most accurate. We haven't tested this form's energies or densities of states against another code."]}, "run_times": {"relaxation_and_ground_state": ["The learned potential PET-MAD, first guess at the structure, which DFT may not use (13 atoms): 11 s on 4 vCPUs (Intel Xeon).", "Our DFT code, r²SCAN single point, 2 runs (13 atoms): 14 s (189 k-points, light settings) and 17 s (60 k-points, spin-polarised) on 4 vCPUs (AMD EPYC).", "Our DFT code, r²SCAN single point, 22 runs (spin-polarised): from 7 s (13 atoms, 180 k-points, light settings) to 48 s (26 atoms, 256 k-points) on 16 vCPUs, summing to 7.6 min.", "Our DFT code, r²SCAN relaxation, 3 runs (spin-polarised, 7 steps): from 15 s (13 atoms, 135 k-points) to 34 s (13 atoms, 252 k-points) on 16 vCPUs (AMD EPYC), summing to 82 s.", "Our DFT code, r²SCAN relaxation (13 atoms, 216 k-points, spin-polarised, 8 steps): 3.6 min on 16 vCPUs (AMD EPYC).", "Our DFT code, r²SCAN single point with band energies, 3 runs (26 atoms, 256 k-points, spin-polarised): from 58 s (bands at 15 k-points) to 1.9 min (bands at 225 k-points) on 16 vCPUs (AMD EPYC), summing to 4.0 min.", "Our DFT code, r²SCAN single point with band energies (26 atoms, 40 k-points, bands at 15 k-points, spin-polarised): 43 s on 16 vCPUs (Intel Xeon).", "Our DFT code, r²SCAN+SOC single point with band energies (26 atoms, 40 k-points, bands at 15 k-points, with a search for the band edges over many further k-points): 5.0 min on 16 vCPUs (Intel Xeon).", "Together these used 6.0 vCPU-hours."]}}